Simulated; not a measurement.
{"formula": "CrNi12In3", "space_group": "P4/mmm", "property": "Bader charges", "method": {"name": "r²SCAN, with Bader's analysis of the density", "program": "our DFT code", "known_error": "In our tests on over 100 crystals, our DFT code's and VASP's mean charges of an element differed by 0.01 e in the median, and by about 0.3 e at most, in perchlorates, where our DFT code's match a calculation with all the electrons."}, "notes": ["Sites are numbered by element in the order of the structure's list, and are given only where an element's atoms differ by 0.05 e or more.", "A Bader charge is not an oxidation state: in a salt it's usually smaller, and in an alloy it also counts how the atoms share the space.", "Our own script averages the atoms' charges, and gives any maximum of the density on a bond between two like atoms of a non-metal or metalloid to those atoms.", "Electrons between the atoms, as in an electride, count as an atom's unless the density has a maximum there.", "The remaining notes are on the crystal's structure and ground state.", "r²SCAN puts the magnetic metals Cr, Fe and Co too low in energy beside many of their compounds, so one that has been made can seem unstable, most of all where that element is among its competing phases.", "r²SCAN can give a metal moments that are too large, or that the real one lacks, and can choose the wrong order."], "structure": {"cell": {"a": 3.657, "c": 14.585}, "sites": [["Cr", "1a", 0, 0, 0], ["Ni", "1c", 0.5, 0.5, 0], ["Ni", "1d", 0.5, 0.5, 0.5], ["Ni", "2h", 0.5, 0.5, 0.2429], ["Ni", "4i", 0, 0.5, 0.1138], ["Ni", "4i", 0, 0.5, 0.3718], ["In", "1b", 0, 0, 0.5], ["In", "2g", 0, 0, 0.2439]], "relaxed_in": "r²SCAN", "starting_structure": "a guess, made by putting other elements into a structure that a learned potential had relaxed, and scaling its cell"}, "values": {"mean_charges_e": {"Cr": 0.86, "Ni": -0.21, "In": 0.54}, "charges_of_unlike_sites_e": {"Ni1": -0.22, "Ni2": -0.19, "Ni3": -0.19, "Ni4": -0.24, "Ni5": -0.17}, "mean_basin_volumes_Å3": {"Cr": 9.8, "Ni": 11.9, "In": 14.0}}, "ground_state": {"method": "r²SCAN", "program": "our DFT code", "energy_above_hull_meV_per_atom": 59, "magnetic_order": "ferrimagnetic"}, "run_times": {"this_property": ["Our DFT code, r²SCAN single point with Bader charges (16 atoms, 1,176 k-points, spin-polarised): 3.8 min on 16 vCPUs (Intel Xeon)."]}}